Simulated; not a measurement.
{"formula": "Bi2SnS4", "space_group": "C2/m", "property": "Bader charges", "method": {"name": "r²SCAN+rVV10, with Bader's analysis of the density", "program": "our DFT code", "known_error": "In our tests on over 100 crystals, our DFT code's and VASP's mean charges of an element differed by 0.01 e in the median, and by about 0.3 e at most, in perchlorates, where our DFT code's match a calculation with all the electrons."}, "notes": ["Sites are numbered by element in the order of the structure's list, and are given only where an element's atoms differ by 0.05 e or more.", "A Bader charge is not an oxidation state: in a salt it's usually smaller, and in an alloy it also counts how the atoms share the space.", "Our own script averages the atoms' charges, and gives any maximum of the density on a bond between two like atoms of a non-metal or metalloid to those atoms.", "The values leave out spin–orbit coupling.", "The remaining notes are on the crystal's structure and ground state.", "The ground state's two gaps alone don't show whether spin–orbit coupling has inverted the bands.", "Without spin–orbit coupling, the gap in r²SCAN+rVV10 of a compound of Pb, Bi or Po can be far wider than the real one, as it is in PbTe and Bi₂Te₃.", "With spin–orbit coupling a gap in r²SCAN+rVV10 is usually too narrow, unless the bands are inverted, so it needn't be nearer the real one than the gap without."], "caution": "The crystal's structure or ground state is in some doubt; see the notes after the results.", "values": {"mean_charges_e": {"Bi": 1.34, "Sn": 1.14, "S": -0.95}, "charges_of_unlike_sites_e": {"S1": -0.92, "S2": -0.99}, "mean_basin_volumes_Å3": {"Bi": 22.3, "Sn": 22.6, "S": 30.6}}, "structure": {"cell": {"a": 15.126, "b": 4.022, "c": 6.908, "beta": 115.02}, "sites": [["Bi", "4i", 0.2709, 0, 0.2772], ["Sn", "2a", 0, 0, 0], ["S", "4i", 0.127, 0, 0.4519], ["S", "4i", 0.3654, 0, 0.0074]], "relaxed_in": "r²SCAN+rVV10", "starting_structure": "a calculated one from the Alexandria database"}, "ground_state": {"method": "r²SCAN+rVV10", "program": "our DFT code", "energy_above_hull_meV_per_atom": 88, "magnetic_order": "none"}, "notes_on_the_results": {"notes": ["The remaining notes are on the crystal's structure and ground state.", "Another structure of this formula, one built by analogy with a form of PbBi₂S₄, in space group Pnma, lies 66 meV per atom below the crystal."]}, "run_times": {"this_property": ["Our DFT code, r²SCAN+rVV10 single point with Bader charges (7 atoms, 192 k-points): 13 s on 4 vCPUs (AMD EPYC)."]}}